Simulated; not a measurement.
{"formula": "CsRbHfCl6", "space_group": "P-31c", "property": "effective masses", "method": {"name": "r²SCAN+rVV10 without spin–orbit coupling or phonons, as the bare bands' conductivity masses, averaged over each edge's carriers at 300 K", "program": "The DFT code and BoltzTraP2 26.3.1"}, "notes": ["A carrier's mass is the harmonic mean over directions.", "The distance to the next band is the least at one k-point, among the states within 0.1 eV of the edge.", "A density-of-states mass gives the effective density of states at 300 K, and can lie under the conductivity mass where a band isn't parabolic.", "The remaining notes are on the crystal's structure and ground state.", "The gap of a halide in r²SCAN+rVV10 is typically 25 to 35% too narrow, by our tests."], "caution": "Some of these results are doubtful; see the notes after them.", "structure": {"cell": {"a": 7.945, "c": 11.62}, "sites": [["Cs", "2b", 0, 0, 0], ["Rb", "2c", "1/3", "2/3", 0.25], ["Hf", "2d", "2/3", "1/3", 0.25], ["Cl", "12i", 0.077, 0.4174, 0.6285]], "relaxed_in": "r²SCAN+rVV10", "starting_structure": "a calculated one from the Alexandria database"}, "values": {"electron_mass_mₑ": 14, "electron_masses_by_direction_mₑ": {"in the ab plane": 14, "along c": 15}, "electron_density_of_states_mass_mₑ": 9.8, "effective_density_of_conduction_states_at_300_K_per_cm3": 7.6e+20, "conduction_bottom_at": "Γ", "distance_to_the_next_conduction_band_eV": 0.0, "hole_mass_mₑ": 5.5, "hole_masses_by_direction_mₑ": {"in the ab plane": 10, "along c": 2.8}, "hole_density_of_states_mass_mₑ": 9.2, "effective_density_of_valence_states_at_300_K_per_cm3": 7e+20, "valence_top_at": "Γ", "distance_to_the_next_valence_band_eV": 0.0}, "ground_state": {"method": "r²SCAN+rVV10", "program": "dft", "energy_above_hull_meV_per_atom": 93, "magnetic_order": "none"}, "notes_on_the_results": {"on_the_method": {"known_error": "We have no test on bands as narrow as its electrons' and holes', whose masses depend strongly on the functional, and whose real carriers often hop as small polarons."}}, "run_times": {"this_property": ["r²SCAN+rVV10 single point with band energies, 6 runs (18 atoms, 18 k-points): from 10 s (bands at 17 k-points) to 95 s (bands at 320 k-points) on 16 vCPUs (Intel Xeon), summing to 4.0 min.", "BoltzTraP2, band interpolation and Boltzmann transport (18 atoms, 15 bands, 363 irreducible k-points): 10 s on 4 vCPUs (AMD EPYC).", "Together these used 65 vCPU-minutes."]}}